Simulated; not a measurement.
{"formula": "Ca6Al2NF", "space_group": "Fm-3m", "property": "relaxed structure and formation energy", "method": {"name": "r²SCAN", "program": "dft", "known_error": "On compounds other than oxides and halides in our tests, it missed measured formation enthalpies by 0.06 eV per atom and volumes by 1.6% on average. Its competing phases and elements may have used any of our builds. Put on one zero, their energies agreed within 0.13 meV per atom in nine of ten, but about one magnetic run in fifty ended in another state."}, "notes": ["A learned potential took the relaxation's first steps, and DFT finished it. No distortion of lower symmetry was looked for, except any that an order of spins or orbitals brings, so the crystal may be unstable against one.", "The hull is built from a list of measured and predicted phases of these elements, in the same method. Most of those were relaxed by a learned potential and then loosely by DFT, which in a few left the potential's cell as it was.", "The states at the Fermi level are averaged over about 0.1 eV.", "The formation energy is relative to fcc Ca, fcc Al, N₂ molecules and F₂ molecules.", "Our list of phases has no other structure of this formula, so none was compared.", "The relaxed crystal is itself among the listed phases, one from the Materials Project.", "r²SCAN can give a metal moments that are too large, or that the real one lacks, and can choose the wrong order."], "caution": "Some of these results are doubtful; see the notes after them.", "values": {"formation_energy_eV_per_atom": -1.04, "energy_above_hull_meV_per_atom": 1, "cohesive_energy_eV_per_atom": 3.57, "band_gap_eV": 0.0, "states_at_fermi_level_per_eV_per_atom": 0.66, "unenhanced_sommerfeld_coefficient_mJ_per_K2_per_mol_of_atoms": 1.55, "density_g_per_cm3": 2.31, "volume_Å3_per_atom": 23.58, "magnetic_order": "ferromagnetic", "kind_of_order_is_decided_in_this_method": false, "net_moment_μB_per_formula_unit": 0.6, "dimensions_of_bonding": 3, "is_polar": false, "nearest_neighbours_Å": {"Ca–N": 2.36, "Ca–F": 2.54, "Ca–Al": 3.47}, "neighbours": {"Ca": "1 N at 2.36 Å, 1 F at 2.54 Å (N–Ca–F 180°), 4 Ca at 3.34 Å and 4 Al at 3.47 Å", "Al": "12 Ca at 3.47 Å [cuboctahedron]", "N": "6 Ca at 2.36 Å [NCa₆ octahedron]", "F": "6 Ca at 2.54 Å [FCa₆ octahedron]"}, "lowest_mixture_of_other_formulas": [{"formula": "Ca8Al3", "space_group": "P-1", "share_of_atoms": 0.388, "formation_energy_eV_per_atom": -0.185, "structure_is_from": "the Materials Project"}, {"formula": "Ca4Al2N", "space_group": "I4_1/amd", "share_of_atoms": 0.329, "formation_energy_eV_per_atom": -0.575, "structure_is_by_analogy": true}, {"formula": "Ca2NF", "space_group": "I4_1/amd", "share_of_atoms": 0.212, "formation_energy_eV_per_atom": -2.265, "structure_is_from": "the Materials Project"}, {"formula": "CaF2", "space_group": "Fm-3m", "share_of_atoms": 0.071, "formation_energy_eV_per_atom": -4.245, "structure_is_from": "the Materials Project"}], "energy_above_that_mixture_meV_per_atom": 1}, "structure": {"cell": {"a": 9.806}, "sites": [["Ca", "24e", 0.2409, 0, 0], ["Al", "8c", 0.25, 0.25, 0.25], ["N", "4a", 0, 0, 0], ["F", "4b", 0.5, 0.5, 0.5]], "relaxed_in": "r²SCAN", "before_relaxation": {"source": "a calculated one from the Alexandria database", "space_group": "Fm-3m", "cell": {"a": 9.855}, "sites": [["Ca", "24e", 0.2407, 0, 0], ["Al", "8c", 0.25, 0.25, 0.25], ["N", "4a", 0, 0, 0], ["F", "4b", 0.5, 0.5, 0.5]]}}, "notes_on_the_results": {"notes": ["The magnetic order is undecided, since a rougher run with opposed spins, which are slight within the atomic spheres, ended near or below parallel spins and wasn't followed up."]}, "run_times": {"relaxation_and_ground_state": ["The learned potential PET-MAD, first guess at the structure, which DFT may not use (10 atoms): 11 s on 4 vCPUs (AMD EPYC).", "r²SCAN single point, 6 runs (10 atoms): from 6 s (5×5×5 k-mesh, light settings) to 16 s (256 k-points, spin-polarised, light settings) on 4 vCPUs (AMD EPYC), summing to 67 s.", "r²SCAN single point, 4 runs (spin-polarised, light settings): from 9 s (20 atoms, 108 k-points) to 49 s (40 atoms, 64 k-points) on 16 vCPUs (AMD EPYC), summing to 84 s.", "r²SCAN relaxation, 3 runs (10 atoms): from 7 s (7×7×7 k-mesh, 3 steps) to 11 s (6×6×6 k-mesh, spin-polarised, 5 steps) on 16 vCPUs (AMD EPYC), summing to 28 s.", "r²SCAN single point with band energies (10 atoms, 7×7×7 k-mesh, bands at 45 k-points, spin-polarised): 9 s on 16 vCPUs (AMD EPYC).", "Together these used 37 vCPU-minutes."]}}